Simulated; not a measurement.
{"formula": "LaScIr4", "space_group": "F-43m", "property": "optical response and colour of a metal", "method": {"name": "r²SCAN", "program": "dft", "known_error": "In our tests on 21 metals, its reflectance near 633 nm missed the measured one by 4 percentage points in the median, but by 19 to 28 in copper, TiN and AuAl₂, and in an earlier test by 38 in VN."}, "notes": ["The spectrum is that of independent particles, without local fields or spin–orbit coupling. The free electrons' damping isn't calculated, but taken as 0.1 eV. The transitions between bands are smeared by 0.1 eV, and their lifetimes, which would smooth peaks and dips, are left out.", "A reflectance is a flat surface's at normal incidence, and the colour is that of its mirror reflection in daylight. They and ε are means over polarisations. The film is free-standing and has that mean ε, and the sunlight is AM1.5G. The sphere is far smaller than the wavelength, and a value for a range is a mean over photon energy. The dip is the lowest clear local minimum from 390 to 750 nm, and its place is only rough.", "r²SCAN misplaces the f levels of La, so the transitions from or to them are unreliable.", "The lowest plasmon is taken as the first energy at which ε₁ rises through zero with an ε₂ under 2, or under 5 if that zero is sharp. The strongest peak of energy loss can lie far higher. Over 8 eV ε₁ often grazes zero, so the plasmon can be many eV wide, and another zero could have counted. Its energy hasn't been tested against measurement."], "caution": "The crystal's structure or ground state is in some doubt; see the notes after the results.", "structure": {"cell": {"a": 7.549}, "sites": [["La", "4a", 0, 0, 0], ["Sc", "4c", 0.25, 0.25, 0.25], ["Ir", "16e", 0.6244, 0.6244, 0.6244]], "relaxed_in": "r²SCAN", "starting_structure": "a calculated one from the Alexandria database"}, "values": {"unscreened_plasma_energy_of_free_electrons_eV": 2.3, "lowest_plasmon_eV": 12.84, "interband_onset_eV": null, "reflectance_percent": {"450 nm": 71, "550 nm": 65, "633 nm": 72, "650 nm": 72}, "permittivity_at_633_nm": {"ε1": -18, "ε2": 39}, "dip_in_reflectance": {"wavelength_nm": 540, "reflectance_percent": 65}, "interband_ε2": {"0.5 eV": 98, "0.75 eV": 78, "1 eV": 64, "1.25 eV": 50, "1.5 eV": 45, "2 eV": 35, "3 eV": 11, "5 eV": 8.0}, "plasmonic_quality_−ε1/ε2_at_633_nm": 0.45, "colour_CIELAB": {"L*": 86, "a*": 3, "b*": -3, "C*": 4}, "sunlight_absorbed_by_an_opaque_piece_percent": 32, "daylight_through_a_10_nm_film_percent": 12, "absorption_of_a_small_sphere_in_water_um2_per_um3": {"400 to 700 nm": 11, "700 to 1350 nm": 2.7}, "mean_interband_ε2_from_800_to_2500_nm": 65}, "ground_state": {"method": "r²SCAN", "program": "dft", "energy_above_hull_meV_per_atom": 89, "magnetic_order": "none"}, "notes_on_the_results": {"notes": ["The mean ε₁ first rises through zero at 0.13 eV, but with an ε₂ of 307 that is too damped to count as a plasmon. The lowest zero that is sharp, or has little loss, is the plasmon at 12.84 eV.", "Up to 8 eV, the mean ε₂ of the transitions between bands has a local peak of 12 at 4.0 eV. It is already over 1 at 0.3 eV, the lowest energy that is looked at, so no onset is given. A clear window, in which it stays under 1 just above the plasmon, is looked for only where the plasmon lies under 5 eV.", "The absorption of a small sphere of it in water has no strong, clear peak between 0.5 and 5 eV, but rises to 65 μm² per μm³ by 5 eV. The sphere's plasmon needs ε₁ near −3.5 and a small ε₂.", "The remaining notes are on the crystal's structure and ground state.", "Spin–orbit coupling takes the ground state's density of states at the Fermi level from 0.47 to 0.71 per eV per atom. So large a change may come from a sharp peak, and is then unreliable."]}, "run_times": {"this_property": ["r²SCAN single point with independent-particle optics (6 atoms, 8×8×8 k-mesh, 116 bands, k·p interpolation between the k-points): 55 s on 4 vCPUs (Intel Xeon)."]}}